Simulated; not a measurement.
{"material": "Zr₅Ge₃ on ZnTe(001)", "family": "metallic compounds on III–V and II–VI semiconductors", "design": {"semiconductor": "ZnTe", "face": "(001)", "contact": "Zr5Ge3"}, "name": "Zr₅Ge₃ on ZnTe(001)", "semiconductor": "ZnTe", "semiconductor_face": "(001)", "contact": "Zr5Ge3", "contact_structure": "Mn₅Si₃ type", "contact_space_group": "P6_3/mcm", "spin": "none, so any magnetic order is left out", "terminating_element": null, "segregated_element": null, "method": "Periodic cells of alternating semiconductor and contact, each with two interfaces and its own orientation of the contact, which takes the strain. The learned potential PET-MAD chose each cell's endings and arrangement. Our DFT code then relaxed all but the semiconductor's middle in r²SCAN (PAW, 480 eV). A barrier joins r²SCAN's Fermi level to the bulk's HSE06 band edges through the electrostatic potential in that middle, with spin–orbit coupling in the valence edge. It and the interface energy are means of the cell's two interfaces. The interface energy is against the bulk semiconductor and the strained contact, whose strain energy is the learned potential's, at the chemical potentials given, which are in the middle of any range that is left free, and against the pure element for any added atoms. That with no reservoir has each cell at the potentials that favour it least, of those that the two crystals allow. A relaxation has settled once its forces are under 0.12 eV/Å and the next step promises under 0.03 eV, or once they are under 0.35 eV/Å and two steps have gained under 0.03 eV.", "check_against_measurements": {"summary": "This method failed its comparison with measurements on such contacts. Against 47 published barriers of cleanly laid contacts on III–V crystals, nearly all pure metals and two on an antimony-covered face, it was 0.30 eV off (root mean square), and 0.19 eV too low on average. The difference between two contacts on one crystal was 0.22 eV off, which is worse than the 0.17 eV of predicting none, though the difference between two semiconductors under one metal did beat that. These compounds, the ordered alloys and interface energies are unchecked. So these values are this method's, and aren't known to be a real contact's.", "properties": {}}, "notes": ["with one cell, the barrier is that of the arrangement found, and another search could give a different one", "every interface is clean and at 0 K; the search lets the outer 3 to 4 Å of each crystal mix, which for a reactive metal can take up most or all of the contact, as that may be only 11 Å thick", "the search is short and can miss the lowest arrangement, and the barriers have no image lowering or band bending", "the k-mesh is shifted to leave out the zone's centre, so states at a band's very edge aren't sampled; a negative barrier means that the Fermi level lies in the band, and its size is rough", "VASP supplied the band edges' small steps from the k-mesh to the true extrema, and the spin–orbit shift", "the comparison with measurements above has no II–VI crystal; in a separate one, electron barriers on ZnS, ZnTe and CdTe were nearly 0.4 eV too low"], "caution": "Some of these results are doubtful; see the notes after them.", "electron_barrier_eV": 1.48, "hole_barrier_eV": 0.48, "hse06_band_gap_eV": 1.96, "interface_energy_J_per_m2": 0.26, "interface_energy_with_no_reservoir_J_per_m2": 1.14, "values_are": "means over the cells", "cells_without_a_result": 0, "barrier_standard_error_eV": 0.14, "barrier_standard_error_is": "from the 0.14 eV by which such a contact's cells usually scatter", "chemical_potentials_against_the_elements_eV": {"Zn": -0.57, "Te": -0.57, "Zr": -0.71, "Ge": -1.18}, "cells": [{"contact_face": "(11-21)", "contact_strains_percent": [-1.2, -2.3], "area_angstrom2": 93.5, "formula": "Ge18Te46Zn38Zr38", "electron_barrier_eV": 1.48, "hole_barrier_eV": 0.48, "interface_energy_J_per_m2": 0.26, "rough_electron_barriers_at_the_semiconductors_upper_and_lower_faces_from_the_field_in_its_middle_eV": [1.57, 1.38], "k_mesh": [4, 4, 1], "largest_force_eV_per_angstrom": 0.059, "relaxation_settled": true, "thickest_mixed_layer_angstrom": 0.0, "contact_atoms": 56, "contact_atoms_over_3.6_angstrom_from_the_semiconductors": 32, "structure_from_the_learned_potential": {"lattice_angstrom": [[4.324, 8.647, 0.0], [-8.647, 4.324, 0.0], [1.148, 0.854, 38.4]], "species": ["Ge", "Ge", "Ge", "Zr", "Zr", "Ge", "Ge", "Ge", "Zr", "Zr", "Zr", "Zr", "Zr", "Zr", "Zr", "Zr", "Te", "Te", "Te", "Te", "Te", "Te", "Zn", "Zn", "Zn", "Zn", "Te", "Te", "Te", "Te", "Te", "Zn", "Zn", "Zn", "Zn", "Zn", "Te", "Te", "Te", "Te", "Te", "Zn", "Zn", "Zn", "Zn", "Zn", "Te", "Te", "Te", "Te", "Te", "Zn", "Zn", "Zn", "Zn", "Zn", "Te", "Te", "Te", "Te", "Te", "Zn", "Zn", "Zn", "Zn", "Zn", "Te", "Te", "Te", "Te", "Te", "Zn", "Zn", "Zn", "Zn", "Zn", "Te", "Te", "Te", "Te", "Te", "Zn", "Zn", "Zn", "Zn", "Zn", "Te", "Te", "Te", "Te", "Te", "Zn", "Zn", "Zn", "Zn", "Te", "Te", "Te", "Te", "Te", "Zr", "Zr", "Zr", "Zr", "Zr", "Zr", "Zr", "Ge", "Ge", "Zr", "Ge", "Zr", "Zr", "Ge", "Ge", "Ge", "Zr", "Zr", "Zr", "Zr", "Zr", "Zr", "Zr", "Zr", "Ge", "Ge", "Ge", "Zr", "Zr", "Ge", "Ge", "Ge", "Zr", "Zr", "Zr", "Zr", "Zr", "Zr", "Zr", "Zr"], "cartesian_positions_angstrom": [[-0.87, 0.774, -17.275], [-4.432, 6.808, -17.249], [-5.958, 2.972, -16.969], [-3.299, 9.338, -16.807], [-3.271, 2.138, -16.787], [-0.586, 8.459, -16.664], [-2.109, 4.719, -16.376], [2.86, 6.368, -16.359], [0.279, 5.831, -15.746], [-0.405, 2.563, -15.288], [-3.643, 12.262, -15.273], [-4.737, 4.676, -15.228], [-5.806, 7.959, -15.191], [-2.605, 7.15, -15.035], [1.826, 8.599, -15.014], [-1.164, 10.141, -14.514], [-3.833, 9.65, -13.805], [-3.014, 2.702, -13.736], [0.803, 4.226, -13.35], [-0.308, 7.513, -13.232], [-0.346, 0.589, -12.991], [-4.531, 6.292, -12.854], [-6.348, 3.909, -12.808], [-2.15, 6.665, -11.303], [-2.181, 2.042, -11.122], [-6.171, 6.562, -10.536], [-6.479, 4.109, -10.019], [-2.206, 8.854, -9.977], [-2.059, 4.376, -9.979], [2.028, 8.466, -9.925], [2.224, 4.619, -9.909], [4.198, 8.625, -8.452], [-0.102, 8.647, -8.411], [-4.284, 8.667, -8.385], [-4.276, 4.291, -8.43], [0.127, 4.338, -8.36], [0.001, 10.811, -6.878], [-4.322, 6.463, -6.902], [-4.317, 10.834, -6.856], [0.008, 2.141, -6.909], [-0.017, 6.496, -6.854], [2.162, 6.486, -5.35], [-2.162, 2.162, -5.35], [-2.162, 6.486, -5.35], [-2.162, 10.809, -5.35], [-6.486, 6.486, -5.35], [2.162, 8.647, -3.822], [-2.162, 4.324, -3.822], [-2.162, 8.647, -3.822], [-6.486, 4.324, -3.822], [-6.486, 8.647, -3.822], [-4.324, 8.647, -2.293], [0.0, 0.0, -2.293], [0.0, 4.324, -2.293], [0.0, 8.647, -2.293], [-4.324, 4.324, -2.293], [-4.324, 10.809, -0.764], [0.0, 2.162, -0.764], [0.0, 6.486, -0.764], [0.0, 10.809, -0.764], [-4.324, 6.486, -0.764], [-2.162, 6.486, 0.764], [-2.162, 10.809, 0.764], [-6.486, 6.486, 0.764], [2.162, 6.486, 0.764], [-2.162, 2.162, 0.764], [-2.162, 8.647, 2.293], [-6.486, 4.324, 2.293], [-6.486, 8.647, 2.293], [2.162, 8.647, 2.293], [-2.162, 4.324, 2.293], [0.0, 4.324, 3.822], [0.0, 8.647, 3.822], [-4.324, 4.324, 3.822], [-4.324, 8.647, 3.822], [-8.647, 4.324, 3.822], [0.0, 6.486, 5.35], [0.0, 10.809, 5.35], [-4.324, 6.486, 5.35], [-4.324, 10.809, 5.35], [0.0, 2.162, 5.35], [-6.468, 6.47, 6.936], [2.155, 6.358, 6.852], [-2.178, 2.226, 6.856], [-2.161, 6.494, 6.884], [-2.152, 10.854, 6.917], [-2.454, 4.369, 8.369], [2.05, 8.584, 8.302], [-6.23, 4.307, 8.466], [-6.269, 8.659, 8.53], [-1.905, 8.653, 8.489], [-0.069, 4.14, 9.063], [-8.578, 4.411, 9.306], [0.339, 8.514, 10.408], [-3.0, 8.662, 10.837], [-0.476, 2.148, 10.858], [-4.572, 11.473, 11.779], [-4.474, 2.522, 11.888], [-1.151, 5.642, 11.864], [-5.637, 6.398, 12.242], [1.438, 6.506, 12.591], [-2.018, 0.982, 12.987], [-1.145, 8.44, 13.038], [-4.518, 8.826, 13.253], [0.584, 3.312, 13.265], [-6.697, 3.95, 13.407], [-3.454, 5.015, 13.473], [-1.763, 3.161, 14.696], [-2.591, 10.13, 14.701], [-4.318, 2.264, 14.867], [0.919, 8.132, 14.836], [-5.047, 11.6, 14.848], [-0.688, 5.827, 14.884], [2.003, 4.956, 14.912], [0.428, 1.113, 15.234], [-3.096, 7.144, 15.263], [-5.73, 6.506, 15.589], [-2.073, 1.071, 16.673], [-1.073, 8.628, 16.674], [-4.38, 9.369, 16.611], [0.128, 3.653, 16.612], [-3.121, 4.413, 16.682], [-6.55, 3.306, 16.66], [1.481, 6.502, 17.317], [-1.083, 5.944, 17.815], [-4.774, 11.912, 17.812], [-6.235, 8.043, 18.182], [-3.543, 7.253, 18.248], [-7.907, 5.787, 18.234], [-5.213, 4.994, 18.342], [-1.656, 2.822, 18.765], [-2.451, 9.778, 18.761], [-4.299, 2.24, 19.065], [-5.066, 9.805, 19.943], [0.406, 4.428, 19.915], [-2.828, 5.124, 19.913], [-7.197, 3.665, 19.908], [2.518, 8.702, 19.929], [-0.664, 7.649, 19.933], [-5.737, 6.556, 20.72]]}, "structure_relaxed_in_r2scan": {"lattice_angstrom": [[4.324, 8.647, 0.0], [-8.647, 4.324, 0.0], [1.125, 0.886, 38.377]], "species": ["Ge", "Ge", "Ge", "Zr", "Zr", "Ge", "Ge", "Ge", "Zr", "Zr", "Zr", "Zr", "Zr", "Zr", "Zr", "Zr", "Te", "Te", "Te", "Te", "Te", "Te", "Zn", "Zn", "Zn", "Zn", "Te", "Te", "Te", "Te", "Te", "Zn", "Zn", "Zn", "Zn", "Zn", "Te", "Te", "Te", "Te", "Te", "Zn", "Zn", "Zn", "Zn", "Zn", "Te", "Te", "Te", "Te", "Te", "Zn", "Zn", "Zn", "Zn", "Zn", "Te", "Te", "Te", "Te", "Te", "Zn", "Zn", "Zn", "Zn", "Zn", "Te", "Te", "Te", "Te", "Te", "Zn", "Zn", "Zn", "Zn", "Zn", "Te", "Te", "Te", "Te", "Te", "Zn", "Zn", "Zn", "Zn", "Zn", "Te", "Te", "Te", "Te", "Te", "Zn", "Zn", "Zn", "Zn", "Te", "Te", "Te", "Te", "Te", "Zr", "Zr", "Zr", "Zr", "Zr", "Zr", "Zr", "Ge", "Ge", "Zr", "Ge", "Zr", "Zr", "Ge", "Ge", "Ge", "Zr", "Zr", "Zr", "Zr", "Zr", "Zr", "Zr", "Zr", "Ge", "Ge", "Ge", "Zr", "Zr", "Ge", "Ge", "Ge", "Zr", "Zr", "Zr", "Zr", "Zr", "Zr", "Zr", "Zr"], "cartesian_positions_angstrom": [[-0.852, 0.767, -17.285], [-4.424, 6.789, -17.255], [-5.952, 2.943, -16.969], [-3.288, 9.315, -16.78], [-3.261, 2.112, -16.761], [-0.584, 8.449, -16.684], [-2.112, 4.715, -16.37], [2.872, 6.375, -16.378], [0.286, 5.835, -15.718], [-0.383, 2.542, -15.284], [-3.646, 12.274, -15.287], [-4.763, 4.687, -15.24], [-5.796, 7.955, -15.2], [-2.606, 7.125, -15.024], [1.834, 8.592, -15.028], [-1.156, 10.138, -14.495], [-3.835, 9.674, -13.773], [-3.031, 2.726, -13.719], [0.799, 4.222, -13.342], [-0.296, 7.493, -13.242], [-0.378, 0.588, -12.994], [-4.552, 6.315, -12.848], [-6.363, 3.935, -12.817], [-2.17, 6.682, -11.319], [-2.178, 2.06, -11.099], [-6.183, 6.564, -10.555], [-6.483, 4.108, -10.048], [-2.207, 8.859, -9.972], [-2.049, 4.398, -9.982], [2.019, 8.458, -9.938], [2.231, 4.623, -9.911], [4.177, 8.628, -8.456], [-0.099, 8.642, -8.406], [-4.287, 8.664, -8.379], [-4.275, 4.294, -8.442], [0.147, 4.339, -8.354], [0.001, 10.814, -6.884], [-4.324, 6.461, -6.904], [-4.316, 10.835, -6.86], [0.009, 2.14, -6.912], [-0.016, 6.496, -6.849], [2.162, 6.486, -5.35], [-2.162, 2.162, -5.35], [-2.162, 6.486, -5.35], [-2.162, 10.809, -5.35], [-6.486, 6.486, -5.35], [2.162, 8.647, -3.822], [-2.162, 4.324, -3.822], [-2.162, 8.647, -3.822], [-6.486, 4.324, -3.822], [-6.486, 8.647, -3.822], [-4.324, 8.647, -2.293], [0.0, 0.0, -2.293], [0.0, 4.324, -2.293], [0.0, 8.647, -2.293], [-4.324, 4.324, -2.293], [-4.324, 10.809, -0.764], [0.0, 2.162, -0.764], [0.0, 6.486, -0.764], [0.0, 10.809, -0.764], [-4.324, 6.486, -0.764], [-2.162, 6.486, 0.764], [-2.162, 10.809, 0.764], [-6.486, 6.486, 0.764], [2.162, 6.486, 0.764], [-2.162, 2.162, 0.764], [-2.162, 8.647, 2.293], [-6.486, 4.324, 2.293], [-6.486, 8.647, 2.293], [2.162, 8.647, 2.293], [-2.162, 4.324, 2.293], [0.0, 4.324, 3.822], [0.0, 8.647, 3.822], [-4.324, 4.324, 3.822], [-4.324, 8.647, 3.822], [-8.647, 4.324, 3.822], [0.0, 6.486, 5.35], [0.0, 10.809, 5.35], [-4.324, 6.486, 5.35], [-4.324, 10.809, 5.35], [0.0, 2.162, 5.35], [-6.471, 6.463, 6.928], [2.153, 6.335, 6.849], [-2.182, 2.242, 6.854], [-2.156, 6.488, 6.882], [-2.148, 10.863, 6.921], [-2.452, 4.375, 8.377], [2.047, 8.574, 8.294], [-6.224, 4.314, 8.463], [-6.258, 8.647, 8.531], [-1.888, 8.65, 8.517], [-0.056, 4.113, 9.031], [-8.579, 4.425, 9.286], [0.377, 8.502, 10.414], [-3.052, 8.652, 10.821], [-0.496, 2.148, 10.855], [-4.573, 11.474, 11.798], [-4.459, 2.524, 11.883], [-1.147, 5.661, 11.872], [-5.653, 6.378, 12.279], [1.436, 6.51, 12.634], [-1.98, 0.967, 13.001], [-1.136, 8.454, 13.041], [-4.524, 8.824, 13.25], [0.577, 3.339, 13.228], [-6.697, 3.907, 13.413], [-3.424, 5.026, 13.477], [-1.755, 3.16, 14.686], [-2.586, 10.12, 14.701], [-4.305, 2.219, 14.854], [0.926, 8.134, 14.876], [-5.036, 11.608, 14.877], [-0.696, 5.846, 14.909], [2.003, 4.952, 14.931], [0.408, 1.15, 15.196], [-3.101, 7.176, 15.242], [-5.729, 6.506, 15.616], [-2.066, 1.082, 16.661], [-1.076, 8.63, 16.676], [-4.381, 9.37, 16.618], [0.131, 3.66, 16.61], [-3.139, 4.406, 16.678], [-6.542, 3.305, 16.661], [1.474, 6.523, 17.317], [-1.086, 5.939, 17.819], [-4.772, 11.908, 17.818], [-6.243, 8.054, 18.19], [-3.561, 7.246, 18.232], [-7.897, 5.793, 18.213], [-5.215, 4.989, 18.327], [-1.659, 2.822, 18.756], [-2.456, 9.78, 18.75], [-4.298, 2.222, 19.071], [-5.056, 9.813, 19.946], [0.393, 4.425, 19.93], [-2.843, 5.121, 19.915], [-7.196, 3.67, 19.902], [2.527, 8.729, 19.916], [-0.696, 7.651, 19.93], [-5.738, 6.556, 20.742]]}}], "notes_on_the_results": {"notes": ["in cell 1 the two interfaces together are rich in the semiconductor's anions, as the search could choose among a face's endings and add atoms; a real contact with fewer to draw on could have another barrier", "the search could add or remove atoms at the chemical potentials given, as if from a reservoir, and the interface energy includes what that gained; had the two crystals been their only source, with pure elements left over, the same cells would give 1.14 J/m², or less if those elements reacted in turn", "the calculated gap is 0.2 to 0.4 eV narrower than the measured one"]}, "run_times": ["structure search with the learned potential PET-MAD, 2 runs (113 to 140 atoms): 621 to 851 s each on 16 vCPUs (AMD EPYC).", "r²SCAN relaxation in our DFT code (140 atoms): 182 s on 16 vCPUs (AMD EPYC).", "r²SCAN single point in our DFT code (140 atoms): 459 s on 60 vCPUs (AMD EPYC)."]}